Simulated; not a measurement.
{"formula": "ScHfFeRu", "space_group": "F-43m", "property": "Bader charges", "method": {"name": "r²SCAN, with Bader's analysis of the density", "program": "our DFT code", "known_error": "In our tests on over 100 crystals, our DFT code's and VASP's mean charges of an element differed by 0.01 e in the median, and by about 0.3 e at most, in perchlorates, where our DFT code's match a calculation with all the electrons."}, "notes": ["A Bader charge is not an oxidation state: in a salt it's usually smaller, and in an alloy it also counts how the atoms share the space.", "Our own script averages the atoms' charges, and gives any maximum of the density on a bond between two like atoms of a non-metal or metalloid to those atoms.", "Electrons between the atoms, as in an electride, count as an atom's unless the density has a maximum there.", "The values leave out spin–orbit coupling.", "The remaining notes are on the crystal's structure and ground state.", "r²SCAN puts the magnetic metals Cr, Fe and Co too low in energy beside many of their compounds, so one that has been made can seem unstable, most of all where that element is among its competing phases.", "r²SCAN can give a metal moments that are too large, or that the real one lacks, and can choose the wrong order."], "caution": "The crystal's structure or ground state is in some doubt; see the notes after the results.", "structure": {"cell": {"a": 6.348}, "sites": [["Sc", "4a", 0, 0, 0], ["Hf", "4b", 0.5, 0.5, 0.5], ["Fe", "4c", 0.25, 0.25, 0.25], ["Ru", "4d", 0.75, 0.75, 0.75]], "relaxed_in": "r²SCAN", "starting_structure": "a calculated one from the Alexandria database"}, "values": {"mean_charges_e": {"Sc": 1.47, "Hf": 1.33, "Fe": -0.96, "Ru": -1.84}, "mean_basin_volumes_Å3": {"Sc": 10.0, "Hf": 14.0, "Fe": 17.1, "Ru": 22.9}}, "ground_state": {"method": "r²SCAN", "program": "our DFT code", "energy_above_hull_meV_per_atom": 154, "magnetic_order": "antiferromagnetic"}, "notes_on_the_results": {"notes": ["The remaining notes are on the crystal's structure and ground state.", "In its magnetic order, a distortion strains the crystal by up to 0.3%, which is averaged out in the structure that is given."]}, "run_times": {"this_property": ["Our DFT code, r²SCAN single point with Bader charges, 2 runs (8 atoms, 864 k-points, spin-polarised): 16 to 21 s each on 16 vCPUs (AMD EPYC)."]}}